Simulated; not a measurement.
{"formula": "Y2Ni4GeSi3", "space_group": "P-4m2", "property": "relaxed structure and formation energy", "method": {"name": "r²SCAN", "program": "dft", "known_error": "On alloys and other crystals with few anions or none in our tests, it missed measured formation enthalpies by 0.05 eV per atom and volumes by 1.5% on average. Its competing phases and elements may have used any of our builds. Put on one zero, their energies agreed within 0.13 meV per atom in nine of ten, but about one magnetic run in fifty ended in another state."}, "notes": ["A learned potential took the relaxation's first steps, and DFT finished it. No distortion of lower symmetry was looked for, except any that an order of spins or orbitals brings, so the crystal may be unstable against one.", "The hull is built from a list of measured and predicted phases of these elements, in the same method. Most of those were relaxed by a learned potential and then loosely by DFT, which in a few left the potential's cell as it was.", "In our tests the cohesive energies of 22 transition metals missed by 0.4 eV per atom on average, and a compound carries its elements' errors in proportion.", "The states at the Fermi level are averaged over about 0.1 eV.", "A label such as Ni1 counts that element's sites, in the structure's order.", "Our list of phases has no other structure of this formula, so none was compared."], "structure": {"cell": {"a": 3.967, "c": 9.491}, "sites": [["Y", "2g", 0, 0.5, 0.2477], ["Ni", "1a", 0, 0, 0], ["Ni", "1b", 0.5, 0.5, 0], ["Ni", "2g", 0, 0.5, 0.63], ["Ge", "1c", 0.5, 0.5, 0.5], ["Si", "1d", 0, 0, 0.5], ["Si", "2g", 0, 0.5, 0.8732]], "relaxed_in": "r²SCAN", "before_relaxation": {"source": "a calculated one from the Alexandria database", "space_group": "P-4m2", "cell": {"a": 4.002, "c": 9.526}, "sites": [["Y", "2g", 0, 0.5, 0.2468], ["Ni", "1a", 0, 0, 0], ["Ni", "1b", 0.5, 0.5, 0], ["Ni", "2g", 0, 0.5, 0.6309], ["Ge", "1c", 0.5, 0.5, 0.5], ["Si", "1d", 0, 0, 0.5], ["Si", "2g", 0, 0.5, 0.8737]]}}, "values": {"formation_energy_eV_per_atom": -0.818, "energy_above_hull_meV_per_atom": 17, "cohesive_energy_eV_per_atom": 5.29, "band_gap_eV": 0.0, "states_at_fermi_level_per_eV_per_atom": 0.48, "unenhanced_sommerfeld_coefficient_mJ_per_K2_per_mol_of_atoms": 1.14, "density_g_per_cm3": 6.33, "volume_Å3_per_atom": 14.93, "magnetic_order": "none", "dimensions_of_bonding": 3, "is_polar": false, "nearest_neighbours_Å": {"Ni–Si": 2.31, "Ni–Ge": 2.34, "Y–Si": 3.03}, "neighbours": {"Y": "6 Si (4 at 3.03 and 2 at 3.11 Å), 8 Ni (4 at 3.04 and 4 at 3.08 Å) and 2 Ge at 3.11 Å [1 more Si at 3.55 Å]", "Ni1 and Ni2": "4 Si at 2.32 Å, 4 Ni at 2.80 Å and 4 Y at 3.08 Å", "Ni3": "3 Si (1 at 2.31 and 2 at 2.34 Å), 2 Ge at 2.34 Å and 4 Y at 3.04 Å", "Ge": "4 Ni at 2.34 Å, 4 Si at 2.80 Å and 4 Y at 3.11 Å [distorted cuboctahedron]", "Si1": "4 Ni at 2.34 Å, 4 Ge at 2.80 Å and 4 Y at 3.11 Å [distorted cuboctahedron]", "Si2": "5 Ni (1 at 2.31 and 4 at 2.32 Å) and 4 Y at 3.03 Å [1 more Y at 3.55 Å]"}, "shortest_distances_of_other_pairs_Å": {"Si–Si": 3.7, "Y–Y": 3.97, "Ge–Ge": 3.97}, "lowest_mixture_of_other_formulas": [{"formula": "YNi2Si2", "space_group": "I4/mmm", "share_of_atoms": 0.5, "formation_energy_eV_per_atom": -0.873, "structure_is_from": "the Materials Project"}, {"formula": "YNi2GeSi", "space_group": "I4mm", "share_of_atoms": 0.5, "formation_energy_eV_per_atom": -0.796, "structure_is_from": "OQMD"}], "energy_above_that_mixture_meV_per_atom": 17}, "notes_on_the_results": {"notes": ["The formation energy is relative to hcp Y (ferromagnetic in r²SCAN, unlike the real metal; the moments lower that metal by about 40 meV per Y atom), ferromagnetic fcc Ni, diamond Ge and diamond Si.", "No lower state came from starting with parallel or opposed spins."]}, "run_times": {"relaxation_and_ground_state": ["The learned potential PET-OMat, first guess at the structure, which DFT may not use (10 atoms): 7 s on 4 vCPUs (AMD EPYC).", "r²SCAN single point, 7 runs (10 atoms): from 14 s (256 k-points, light settings) to 31 s (256 k-points, spin-polarised, light settings) on 4 vCPUs (AMD EPYC), summing to 2.4 min.", "r²SCAN single point, 3 runs (20 atoms, 128 k-points, spin-polarised, light settings): 21 to 27 s each on 16 vCPUs (AMD EPYC), summing to 73 s.", "r²SCAN relaxation (10 atoms, 256 k-points, 4 steps): 29 s on 4 vCPUs (AMD EPYC).", "r²SCAN relaxation (10 atoms, 588 k-points, 4 steps): 15 s on 16 vCPUs (AMD EPYC).", "r²SCAN single point with band energies (10 atoms, 294 k-points, bands at 156 k-points): 10 s on 16 vCPUs (AMD EPYC).", "Together these used 38 vCPU-minutes."]}}